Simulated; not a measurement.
{"what": "The least recoil energy that knocks Cl off a surface, as in sputtering and in the ion step of plasma atomic layer etching", "surface": "a monolayer of MoS₂, then modified (S replaced by Cl: 2 in the cell, or 1.4 per nm²)", "kick": "It's given to the Cl atom, along the outward normal.", "series": "Other records change the material, its ending, the modifier, its coverage, the kicked atoms or the angle.", "method": "Born–Oppenheimer molecular dynamics in plane-wave PAW DFT, with r²SCAN in VASP, a cutoff of 400 eV and no dipole correction. It has Γ alone, Gaussian smearing of 0.08 eV, whose free energy it follows, and the PAW files Cl, Mo and S.", "search": "The kicked atoms are given one common velocity, and the rest start still, at 0 K. Velocity Verlet moves them on VASP's forces, with no thermostat and a time step that keeps each move under about 0.1 Å. As bonds stretch, the electrons are solved again from spin-polarised starts, and a lower state is taken. A trial near the threshold then goes back to about where that state became the lower. The energy that it still gains is added to the outward motion of the kicked atoms and their ligands. A trial ends once the leading atom has turned back, or has come clear, with whatever it carries, by 2.5 Å more than the covalent radii's sum and at least 4 Å, or by 0.8 Å less once it's over the whole slab and pulled by under 0.2 eV/Å. One that does neither in 1.6 ps or 700 steps, or that nears the slab's next image, counts as not leaving. One that is clear counts as leaving if it has energy to spare. That is its kinetic energy along the normal, less the binding that remains and the numerical drift of the total energy, of which a hot molecule, or one with atoms that weren't kicked, is charged only its rise's share. The binding comes from the slab and the fragment calculated apart, each neutral and as it stands. Kicks are tried until one that takes it off and one that doesn't lie within 6%. That assumes that a stronger kick never does less, which can fail where the atom runs into others or can take them with it. Where that seemed likely, a weaker kick was tried too.", "limits": "This is one site and one direction, and counts only the first flight. What leaves is taken to be neutral, and the electrons stay in their lowest state that was found. Their total spin is free to change, which a real flight may be too quick for, and would then cost more. There are no vibrations, which would spread the threshold, and no spin–orbit coupling, which would lower it for a heavy open-shell atom. It isn't the ion energy at which sputtering begins, since an ion passes on only part of its energy, and that has to be turned outwards.", "check_against_measurements": "Three thresholds in r²SCAN were checked against electron-beam damage. A threshold's largest part is the energy to free an atom, which was checked by 24 elements' cohesive energies, without zero-point or spin–orbit terms. In r²SCAN those are a mean of 0.36 eV (6%) off, and the differences between elements 0.51 eV (25%), of which 94% have the right sign. The three thresholds meet the marks that were set beforehand, and those differences miss theirs, of 20%. Neither check has a surface of this sort, so it's unchecked.", "slab": "Mo₁₆Cl₂S₃₀, over 140 Å². The sheet has the bulk crystal's lattice, and hangs free. The modified layer is the lowest, in r²SCAN+rVV10 in our DFT code, of those that learned potentials proposed after 10,865 trial structures. A plasma leaves a layer that is less ordered, and often thicker. Its lattice is r²SCAN+rVV10's, from our DFT code. Its free atoms were relaxed in r²SCAN in VASP, to a largest force of 0.03 eV/Å.", "threshold_in_r²SCAN": {"eV": 3.02, "between_eV": [2.906, 3.066], "found": "where the spare energy vanishes, by interpolation", "the_Cl_leaves_just_above_it_as": "Cl", "ratio_to_the_frozen_removal_energy": 1.02}, "doubts": ["Some of these results are doubtful; see the notes after them."], "the_kicked_atoms": {"about": "In r²SCAN, before the kick. Bonds are judged by distance, up to 1.25 times the covalent radii's sum, but none is counted between a compound's cations, and only one for an H on a non-metal. Bader's charges scatter by about 0.1 e between like atoms.", "kicked_mass_Da": 35.5, "depth_of_the_Cl_under_the_highest_atom_Å": 0.0, "bonds_to_the_rest_Å": {"Cl–Mo": [2.49, 2.51, 2.7]}, "Bader_charges_e": {"the_kicked_Cl": -0.5, "mean_of_the_atoms_that_hold_it": {"Mo": 1.1}}, "the_slab's_gap_on_these_k_points_eV": 0.45}, "frozen_removal_energy": {"about": "The energy to take the kicked atoms far away with every atom frozen, theirs and the slab's, as single points on the r²SCAN structure. The slab and the free atoms are each neutral, and each the lowest that a few starting spins led to. The other methods start from r²SCAN's electronic states, and only rVV10 has long-range dispersion. Nothing relaxes, so it's more than a desorption energy.", "eV": {"r²SCAN": 2.96, "r²SCAN+rVV10": 3.17, "PBEsol": 3.47, "RPBE": 2.41, "HSE06": 2.8}, "the_methods": "agree that it costs energy", "spread_eV": 1.06, "spread_%_of_r²SCAN's": 35.7, "moments_in_r²SCAN_μB": {"free Cl": 1, "the slab that is left": 1.0}}, "trials_in_r²SCAN": [{"kick_eV": 2.906, "outcome": "Cl comes clear, but would fall back", "after_fs": 128, "steps_calculated": 38, "highest_rise_Å": 3.11, "kinetic_energy_along_the_normal_eV": 0.43, "binding_that_remains_eV": 0.52, "spare_eV": -0.11, "gained_by_changes_of_spin_state_eV": 0.01, "drift_of_the_total_energy_%_of_the_kick": 0.5}, {"kick_eV": 3.066, "outcome": "Cl leaves", "after_fs": 120, "steps_calculated": 37, "highest_rise_Å": 3.15, "kinetic_energy_along_the_normal_eV": 0.57, "binding_that_remains_eV": 0.52, "spare_eV": 0.04, "gained_by_changes_of_spin_state_eV": 0.01, "drift_of_the_total_energy_%_of_the_kick": 0.4}, {"kick_eV": 3.235, "outcome": "Cl leaves", "after_fs": 115, "steps_calculated": 37, "highest_rise_Å": 3.22, "kinetic_energy_along_the_normal_eV": 0.73, "binding_that_remains_eV": 0.5, "spare_eV": 0.21, "gained_by_changes_of_spin_state_eV": 0.01, "drift_of_the_total_energy_%_of_the_kick": 0.5}, {"kick_eV": 4.45, "outcome": "Cl leaves", "after_fs": 84, "steps_calculated": 37, "highest_rise_Å": 3.27, "kinetic_energy_along_the_normal_eV": 1.93, "binding_that_remains_eV": 0.54, "spare_eV": 1.38, "gained_by_changes_of_spin_state_eV": 0.01, "drift_of_the_total_energy_%_of_the_kick": 0.2}], "the_slowest_flight_that_left": {"about": "In r²SCAN, after the kick of 3.066 eV. The rise, the kinetic energy and the pull are along the normal, for the centre of mass of the kicked atoms with any ligands that hung on them, less any that have broken away. Their moment is that within the PAW spheres, which hold only part of it.", "columns": ["fs", "rise_Å", "kinetic_energy_eV", "the_cell's_potential_energy_eV", "pull_back_eV_per_Å", "moment_μB"], "rows": [[14.46, 0.57, 2.47, 0.57, 1.37, 0.0], [27.32, 1.01, 1.95, 1.0, 1.06, 0.08], [44.92, 1.54, 1.44, 1.35, 0.86, 0.08], [65.51, 2.07, 1.02, 1.8, 0.72, 0.13], [85.65, 2.51, 0.75, 2.11, 0.44, 0.25], [115.37, 3.07, 0.59, 2.23, 0.21, 0.37]], "hardest_pull_eV_per_Å": 1.41, "at_a_rise_of_Å": 0.48, "as_Cl_comes_clear": {"angle_from_the_normal_deg": 10, "kinetic_energy_of_its_sideways_motion_eV": 0.02, "kinetic_energy_of_the_slab_eV": 0.24, "largest_move_of_an_atom_of_the_slab_Å": 0.22}}, "least_energy_of_a_particle_that_could_give_the_kick": {"about": "By the kinematics of one elastic head-on collision, from the r²SCAN threshold. They hold only for one direct hit from behind the atom, as by an electron that has crossed a thin foil, and aren't thresholds for a plasma's ions.", "an_ion_eV": {"He": 8.29, "Ne": 3.27, "Ar": 3.03, "Kr": 3.62, "Xe": 4.51}, "an_electron_keV": 46.7}, "tests_of_the_method": {"The frozen removal energy in r²SCAN on a shifted 2×2 mesh": {"eV": 2.91, "difference_eV": -0.05, "difference_%": -1.8}}, "structure": {"about": "In Å, with atoms counted from 0.", "cell": [[12.693, 0.0, 0.0], [-6.346, 10.992, 0.0], [0.0, 0.0, 17.3]], "symbols": ["S", "S", "S", "S", "S", "S", "S", "S", "S", "S", "S", "S", "S", "S", "S", "S", "Mo", "Mo", "Mo", "Mo", "Mo", "Mo", "Mo", "Mo", "Mo", "Mo", "Mo", "Mo", "Mo", "Mo", "Mo", "Mo", "S", "S", "S", "S", "S", "S", "S", "S", "S", "S", "S", "S", "S", "S", "Cl", "Cl"], "positions": [[1.587, 0.906, 1.983], [0.0, 3.669, 1.996], [-1.592, 6.424, 2.014], [-3.157, 9.142, 2.01], [4.773, 0.924, 2.01], [3.201, 3.677, 2.012], [1.593, 6.424, 2.013], [0.0, 9.156, 2.007], [7.92, 0.924, 2.01], [6.347, 3.711, 2.024], [4.716, 6.442, 2.007], [3.157, 9.142, 2.01], [11.106, 0.907, 1.984], [9.492, 3.678, 2.013], [7.977, 6.442, 2.006], [6.346, 9.118, 1.973], [0.0, 1.823, 3.546], [-1.588, 4.582, 3.56], [-3.145, 7.328, 3.597], [-4.749, 10.066, 3.536], [3.163, 1.819, 3.552], [1.589, 4.583, 3.559], [0.0, 7.325, 3.573], [-1.577, 10.076, 3.57], [6.346, 1.854, 3.572], [4.747, 4.638, 3.58], [3.145, 7.328, 3.597], [1.577, 10.076, 3.57], [9.53, 1.819, 3.552], [7.945, 4.639, 3.58], [6.347, 7.257, 3.467], [4.75, 10.066, 3.536], [1.576, 0.899, 5.106], [0.0, 3.654, 5.109], [-1.565, 6.399, 5.135], [-3.172, 9.187, 5.12], [4.758, 0.928, 5.112], [3.17, 3.648, 5.105], [1.565, 6.399, 5.135], [0.0, 9.159, 5.131], [7.934, 0.928, 5.113], [6.346, 3.687, 5.132], [3.172, 9.187, 5.121], [11.118, 0.899, 5.106], [9.522, 3.648, 5.106], [6.346, 9.091, 5.042], [4.643, 6.372, 5.369], [-4.643, 6.372, 5.37]], "held_atoms": [], "kicked_atoms": [46], "direction_of_the_kick": [0, 0, 1], "moves_of_over_0.2_Å_by_the_end_of_the_trial_at_3.066_eV": {"Mo 30": [-0.12, 0.14, 0.09], "Cl 46": [-0.31, 0.0, 3.15], "Cl 47": [-0.19, 0.01, -0.11]}}, "notes_on_the_results": {"doubts": ["At 2.906 eV much binding remained where the trajectory stopped, 0.52 eV (18% of the kick). That usually means that the fragment still shares charge with the slab, which r²SCAN exaggerates. Any further loss to the slab is neglected.", "At 3.066 eV much binding remained where the trajectory stopped, 0.52 eV (17% of the kick). That usually means that the fragment still shares charge with the slab, which r²SCAN exaggerates. Any further loss to the slab is neglected."]}, "run_times": ["r²SCAN relaxation in VASP (48 atoms): 499 s on 16 vCPUs (Intel Xeon).", "single point in VASP (r²SCAN), 8 runs (47 to 48 atoms): 179 to 583 s each on 16 vCPUs (AMD EPYC).", "single points of a free atom or molecule in VASP, in several spin states (r²SCAN) (1 atoms): 31 s on 16 vCPUs (AMD EPYC).", "a leg of a r²SCAN trajectory in VASP, 7 runs (48 atoms): 870 to 4,598 s each on 16 vCPUs (AMD EPYC, Intel Xeon).", "single points in VASP (r²SCAN, r²SCAN+rVV10, PBEsol, RPBE), 2 runs (47 to 48 atoms): 211 to 274 s each on 16 vCPUs (AMD EPYC, Intel Xeon).", "single points of a free atom or molecule in VASP, in several spin states (r²SCAN, r²SCAN+rVV10, PBEsol, RPBE) (1 atoms): 41 s on 16 vCPUs (AMD EPYC).", "r²SCAN single point in VASP, with Bader's charges by critic2 (48 atoms): 114 s on 16 vCPUs (Intel Xeon).", "single points in VASP (r²SCAN, HSE06), 2 runs (47 to 48 atoms): 250 to 625 s each on 16 vCPUs (AMD EPYC, Intel Xeon).", "single points of a free atom or molecule in VASP, in several spin states (r²SCAN, HSE06) (1 atoms): 42 s on 16 vCPUs (Intel Xeon)."]}